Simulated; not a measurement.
{"formula": "Sr2NH", "space_group": "R-3m", "property": "quasiparticle band gap", "method": {"name": "G₀W₀ from r²SCAN, without phonons or spin–orbit coupling, but for the values that name the coupling", "program": "dft", "known_error": "In our tests on 44 semiconductors without heavy atoms, none an oxide, G₀W₀ from r²SCAN missed the measured band gap by 0.15 eV on average, and was more often too wide."}, "notes": ["For the gap with spin–orbit coupling, each band edge is moved as the coupling moves it in r²SCAN.", "The DFT code gives the quasiparticle levels, and our own scripts extrapolate them in plane waves and k-points and interpolate them onto a denser mesh of k-points.", "Coordinates of k are in the reciprocal axes of the conventional cell."], "caution": "Some of these results are doubtful; see the notes after them.", "values": {"band_gap_eV": 2.98, "gap_type": "direct, or nearly so", "valence_top_at": "zone-boundary point k = (0.5, 0, 0.5)", "conduction_bottom_at": "zone-boundary point k = (0.5, 0, 0.5)", "least_direct_gap_eV": 2.98, "numerical_error_eV": 0.09, "quasiparticle_weight_at_valence_top": 0.71, "quasiparticle_weight_at_conduction_bottom": 0.8, "gap_between_the_same_states_in_r²SCAN_eV": 2.12, "gap_between_the_same_states_with_bare_exchange_eV": 9.2, "band_gap_with_spin_orbit_eV": 2.98, "least_direct_gap_with_spin_orbit_eV": 2.98}, "structure": {"cell": {"a": 3.806, "c": 18.932}, "sites": [["Sr", "6c", 0, 0, 0.2615], ["N", "3a", 0, 0, 0], ["H", "3b", 0, 0, 0.5]], "relaxed_in": "r²SCAN", "starting_structure": "a calculated one from the Materials Project"}, "ground_state": {"method": "r²SCAN", "program": "dft", "energy_above_hull_meV_per_atom": 0, "band_gap_eV": 2.11, "magnetic_order": "none"}, "notes_on_the_results": {"notes": ["Other k-points, in another valley or along a flat band, lie so near an edge in energy that whether the gap is direct is too close to tell. Taken at face value, the valence band is 0.02 eV lower at a point near k = (0.38, 0, 0) than at the zone-boundary point k = (0.5, 0, 0.5).", "On 128 k-points, with the screening and the empty bands cut off at 100 eV, G₀W₀'s gap is an unconverged 2.56 eV. Extrapolating the mesh, from 32 and 128 points, changes that by +0.01 eV. Extrapolating the basis, by runs with harder PAW files and cutoffs of up to 400 eV on a coarser mesh, and by a remainder that is fitted to higher cutoffs in small cells, changes it by +0.41 eV. The numerical error is about ±0.09 eV, mostly from carrying the basis's effect from the coarser mesh to the edge states.", "Spin–orbit coupling changes r²SCAN's gap by under 0.02 eV."]}, "run_times": {"this_property": ["G₀W₀@r²SCAN quasiparticle energies with their ground state, 6 runs (4 atoms): from 6 s (4 k-points, 193 bands, 100 eV screening cutoff) to 20 s (4 k-points, 1,451 bands, 400 eV screening cutoff) on 4 vCPUs (Intel Xeon), summing to 71 s.", "r²SCAN single point with band energies, 2 runs (4 atoms, 108 k-points): 4 s (bands at 12 k-points) and 5 s (bands at 2 k-points) on 4 vCPUs (Intel Xeon).", "r²SCAN+SOC single point with band energies (4 atoms, 108 k-points, with a search for the band edges over many further k-points): 10 s on 4 vCPUs (Intel Xeon).", "Together these used 6.0 vCPU-minutes."]}}